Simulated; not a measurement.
{"formula": "Mg3FePt12", "space_group": "P4/mmm", "property": "magnetic moments under pressure", "method": {"name": "r²SCAN, from cells of slightly less and more volume with the shape and atoms relaxed, at 0 K", "program": "dft", "known_error": "In our tests of r²SCAN on three strongly magnetic metals, the net moment's fall with pressure was within 12% of the measured one in two of them, but three times too small in YFe₂, and in 29 crystals whose d ln m/d ln V was 1 or more, another meta-GGA found no magnetic order in half, and typically differed by a factor of two in the rest."}, "notes": ["The values leave out spin–orbit coupling.", "The remaining notes are on the crystal's structure and ground state.", "r²SCAN puts the magnetic metals Cr, Fe and Co too low in energy beside many of their compounds, so one that has been made can seem unstable, most of all where that element is among its competing phases.", "r²SCAN can give a metal moments that are too large, or that the real one lacks, and can choose the wrong order."], "caution": "The crystal's structure or ground state is in some doubt; see the notes after the results.", "structure": {"cell": {"a": 3.92, "c": 15.654}, "sites": [["Mg", "1a", 0, 0, 0], ["Mg", "2g", 0, 0, 0.251], ["Fe", "1b", 0, 0, 0.5], ["Pt", "1c", 0.5, 0.5, 0], ["Pt", "1d", 0.5, 0.5, 0.5], ["Pt", "2h", 0.5, 0.5, 0.2519], ["Pt", "4i", 0, 0.5, 0.1257], ["Pt", "4i", 0, 0.5, 0.3788]], "relaxed_in": "r²SCAN", "starting_structure": "a calculated one from the Alexandria database"}, "values": {"log_moment_slope_with_log_volume": 0.78, "hydrostatic_bulk_modulus_GPa": 214}, "ground_state": {"method": "r²SCAN", "program": "dft", "energy_above_hull_meV_per_atom": 1, "magnetic_order": "antiferromagnetic", "kind_of_order_is_decided_in_this_method": false}, "notes_on_the_results": {"notes": ["With 2% less and more volume (steps of 0.02 in ln V), and the shape and atoms relaxed, in the same magnetic order, the pressure changes by +4.51 and −4.06 GPa, which is a bulk modulus of 214 GPa. Each 1% of volume changes a by 0.33% and c by 0.33%.", "The integral of the spin density's size, which is 0.34 μB per atom, changes by −1.53% when squeezed and by +1.61% when stretched, so d ln m/d ln V is 0.78.", "The remaining notes are on the crystal's structure and ground state.", "The magnetic order is undecided, since the lowest states are too close to rank with confidence."]}, "run_times": {"this_property": ["r²SCAN relaxation in a fixed cell, 7 runs (32 atoms, 196 k-points, spin-polarised): from 79 s (3 steps) to 4.8 min (4 steps) on 16 vCPUs, summing to 19 min."]}}